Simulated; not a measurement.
{"step": "RuHCl(CO)3* + H* → RuCl(CO)3* + H2*", "face": "RuAl(100)", "about": "Part of a network of reactions for the thermal atomic layer deposition of RuAl on itself. The slab was cut from the crystal at rev-vdW-DF2's lattice (a = 2.993 Å), and is 8.8 Å thick, with its lowest 57% of atoms held and Al outermost. In rev-vdW-DF2 it had the lowest surface energy of 8 endings of 5 low-index faces that aren't polar, each in its smallest cell, at chemical potentials midway between those of the film's equilibria with its two neighbouring solids. In rev-vdW-DF2's tests of this slab with Cl, CO and an adatom, a finer k-mesh than the energies' moved an energy of adsorption by up to 0.02 eV (0.9%), a wider cell (where the site was the same) by 0.02 eV (0.9%), and more held layers by 0.02 eV (1.2%), where the percentages are of those energies' mean size.", "method": "Plane-wave PAW DFT in our DFT code. rev-vdW-DF2 made the structures and vibrations, from starts that learned potentials proposed, and r²SCAN+rVV10, optB88-vdW and RPBE are single points on those structures. optB88-vdW is close kin to rev-vdW-DF2, so their agreement shows little, and RPBE has no dispersion, so it binds large fragments too weakly. A star marks what is adsorbed. Each fragment is alone in its cell on a clean face, where a film that grows is crowded and rough. Energies are electronic, with no zero-point energy unless they say so. The slab is Al48Ru36, with its lowest 48 atoms held, in a cell of 1.07 nm² by 27.5 Å, with a dipole correction. Its k-mesh is 2×2 shifted for structures and 3×3 for energies, which are extrapolated from a Gaussian smearing of 0.2 eV. Each energy had a search for lower electronic states. rev-vdW-DF2's also tested for a magnet, and the other methods have spin only where it found one. Wavenumbers are with the slab held still, so by the reduced mass the stretch of a bond to one of its atoms is too low, by up to about half where that atom is much the lighter. Reactants and products are each at their lowest found, and apart, from runs that aren't among those timed here. For a metal complex that any cycle doses, a whole silane, H2, O2, O3 and N2O, that is only among the forms in which it lands from the gas. Atoms count as bonded within 1.22 times the sum of their covalent radii plus 0.1 Å, and hollows of different stacking aren't told apart.", "search": "The learned potential PET-MAD began 18 scans and 40 guesses with the bonds half made, and refined the lowest, which it also tried at 24 other places. Another learned potential climbed from 32 copies of the lowest tops. DFT tried 3 of the lowest paths, and a lower one may exist. Moves between sites and conformers are taken to be faster than the step. One calculator jumped between all these structures, which is the likely cause of any warning on its trajectory's energy.", "known_errors": ["Against 15 barriers of small molecules on Ru, Rh, Ir and NiAl, derived from measurements (three are those of functionals that match molecular beams, one of them RPBE), the mean absolute error was 0.41 eV (46% of the mean size) in rev-vdW-DF2, 0.50 (55%) in r²SCAN+rVV10, 0.35 (39%) in optB88-vdW and 0.16 (18%) in RPBE. On average rev-vdW-DF2 put the 7 from the gas 0.56 eV (77%) too low, the 5 splittings on the surface 0.29 eV (31%) too low and the 3 recombinations 0.28 eV (22%) too high. In rev-vdW-DF2, 29 differences between them of over 0.2 eV (0.87 on average) were 58% off, and 86% had the right sign. So rev-vdW-DF2 missed our pass mark (0.2 eV and 25%, with differences under 50% off and 85% right in sign). RPBE met it. Trends between faces are barely tested. No measured case had a halogen, a precursor or a large ligand, or was on Mo or a silicide.", "In all 26 whole reactions that were checked against tabulated enthalpies (of metal halides, carbonyls and RuO₄), all four methods put the way from the gaseous precursor to the film too far uphill, by a mean 1.6 to 1.9 eV a molecule (47% to 57% of the mean size). Their spread doesn't show this error, and how it's shared among the steps is unknown.", "A random 162 steps were searched again on PET-MAD alone, about three times as hard and from another seed. In rev-vdW-DF2 its top was over 0.1 eV lower (about 14% of a typical barrier) in 24, and that much higher in 11. Only 10 of the lower ones were converged saddles that lead to the products, and those were at most 0.5 eV lower.", "As a test of the program alone, VASP made r²SCAN+rVV10 single points on the same structures for 1099 steps of smaller fragments without spin. Its barriers differed from our DFT code's by a mean 0.004 eV (0.6% of their mean size), and by at most 0.03."], "outcome": "The top is a saddle that was converged on DFT's forces, with a negative curvature along its mode. DFT relaxations from its two sides gave the structures before and after it. Those could stop at 0.05 eV/Å, so either may be a shelf and no true minimum.", "top_above_the_reactants_eV": {"rev-vdW-DF2": 1.09, "r²SCAN+rVV10": 0.98, "optB88-vdW": 1.25, "RPBE": 1.41, "range": "0.43 eV, 36% of their mean size (0.27 eV without RPBE)"}, "reaction_energy_eV": {"rev-vdW-DF2": 0.26, "r²SCAN+rVV10": 0.15, "optB88-vdW": 0.4, "RPBE": 0.48, "range": "0.33 eV, 102% of their mean size (0.25 eV without RPBE)", "signs": "agree"}, "rates": {"about": "By transition-state theory, at kT/h over the highest in free energy of the top and the two sides, with no tunnelling, diffusion or count of equivalent paths. Where two fragments meet, a constant is per site, and is to be multiplied by both coverages. The adsorbate's atoms vibrate harmonically on a rigid slab, with imaginary modes and those under 50 cm⁻¹ raised to that, which understates the entropy of what is loosely bound.", "°C": [200, 300, 400], "forward": {"rev-vdW-DF2_zero_point_change_to_the_top_eV": -0.1, "rev-vdW-DF2_prefactor_over_the_top_at_300_°C_per_s": "2.1e+12", "log10_rate_constant_per_s": {"rev-vdW-DF2": [1.7, 3.6, 4.9], "r²SCAN+rVV10": [2.9, 4.6, 5.7], "optB88-vdW": [0.0, 2.2, 3.7], "RPBE": [-1.6, 0.8, 2.6], "range": [4.5, 3.8, 3.1], "range_without_RPBE": [2.9, 2.4, 2.0]}}, "backward": {"rev-vdW-DF2_zero_point_change_to_the_top_eV": -0.01, "rev-vdW-DF2_prefactor_over_the_top_at_300_°C_per_s": "2.2e+10", "log10_rate_constant_per_s": {"rev-vdW-DF2": [1.7, 3.1, 4.0], "r²SCAN+rVV10": [1.8, 3.1, 4.1], "optB88-vdW": [1.5, 2.9, 3.9], "RPBE": [0.8, 2.3, 3.4], "range": [1.0, 0.8, 0.7], "range_without_RPBE": [0.3, 0.2, 0.2]}}}, "in_rev-vdW-DF2": {"apart": {"RuHCl(CO)3*": "Ru to 4 Al; C to 1 Al (×2); Cl to 1 Al; H to 1 Al", "H*": "H to 1 Al", "RuCl(CO)3*": "Ru to 3 Al and 1 Ru; C to 4 Al and 1 Ru; O to 2 Al; Cl to 1 Al", "H2*": "no bond to the slab"}, "along_the_path": {"before": {"eV_against_the_top_on_the_structures_mesh": -0.96, "parting_Ru1–H9_Å": 1.72, "forming_H9–H10_Å": 2.82, "bonded": "Ru to 2 Al; C to 2 Al and 1 Ru; O to 1 Al; Cl to 1 Al; H to 1 Al (×2)"}, "top": {"eV_against_the_top_on_the_structures_mesh": 0.0, "parting_Ru1–H9_Å": 2.19, "forming_H9–H10_Å": 1.07, "bonded": "Ru to 2 Al; C to 2 Al and 1 Ru; O to 1 Al; Cl to 1 Al; H to 1 Al (×2)"}, "after": {"eV_against_the_top_on_the_structures_mesh": -0.87, "parting_Ru1–H9_Å": 4.09, "forming_H9–H10_Å": 0.75, "bonded": "Ru to 4 Al and 1 Ru; C to 3 Al and 1 Ru; O to 1 Al; Cl to 1 Al"}}, "at_the_top": {"bonds_to_the_slab_Å": {"Ru1–Al(s)": [2.5, 2.64], "C4–Ru(s)": [2.08], "C4–Al(s)": [2.23, 2.36], "O5–Al(s)": [1.89], "Cl8–Al(s)": [2.28], "H9–Al(s)": [1.94], "H10–Al(s)": [1.91]}, "own_bonds_Å": {"Ru1–C2": 1.89, "C2–O3": 1.15, "Ru1–C4": 2.06, "C4–O5": 1.31, "Ru1–C6": 1.92, "C6–O7": 1.16, "Ru1–Cl8": 2.65}, "bader_charge_e": -2.95, "bader_charges_e": {"Ru1": 0.14, "C2": 0.95, "O3": -1.1, "C4": 0.01, "O5": -1.28, "C6": 0.81, "O7": -1.12, "Cl8": -0.77}, "work_function_eV": {"clean": 3.36, "with_it": 4.68}, "d_band_centre_of_the_bonded_atoms_when_clean_eV": -1.24, "largest_move_of_a_slab_atom_Å": 0.24, "wavenumbers_cm-1": "1113i 41 56 63 80 88 94 123 151 169 179 244 340 381 398 431 445 478 484 503 521 543 642 674 959 984 1177 1241 1932 2004", "structure_Å": "Ru1 0.00 0.00 1.92; C2 -0.04 -1.09 3.46; O3 -0.13 -1.78 4.38; C4 -1.37 -1.26 1.04; O5 -2.38 -1.75 1.72; C6 -1.16 1.33 2.69; O7 -1.86 2.04 3.28; Cl8 2.27 1.27 2.43; H9 1.61 -1.49 1.84; H10 2.47 -2.12 1.75; Al(s) -1.73 0.71 0.06; Al(s) 1.02 -1.24 0.01; Ru(s) -1.26 -1.54 -1.02; Al(s) -3.42 -2.04 0.17; Al(s) 2.50 1.30 0.16; Al(s) 3.28 -2.76 0.14"}}, "run_times": ["a search for a fragment's poses with the learned potential PET-MAD (93 atoms): 659 s on 16 vCPUs (AMD EPYC).", "a search for a step's saddles with the learned potential PET-MAD (94 atoms): 1,233 s on 16 vCPUs (AMD EPYC).", "rev-vdW-DF2 search for a saddle and its ends in our DFT code, with the learned potential PET-MAD choosing the steps, 2 runs (94 atoms): 319 to 880 s each on 16 vCPUs (AMD EPYC, Intel Xeon).", "rev-vdW-DF2 relaxation of a slab in our DFT code (84 atoms): 28 s on 16 vCPUs (AMD EPYC).", "rev-vdW-DF2 single point on a slab in our DFT code, with a search for lower electronic states, 3 runs (84 to 94 atoms): 16 to 1,178 s each on 16 vCPUs (AMD EPYC, Intel Xeon).", "r²SCAN+rVV10 single point on a slab in our DFT code, with a search for lower electronic states, 2 runs (84 to 94 atoms): 105 to 428 s each on 16 vCPUs (AMD EPYC, Intel Xeon).", "optB88-vdW single point on a slab in our DFT code, with a search for lower electronic states, 2 runs (84 to 94 atoms): 30 to 51 s each on 16 vCPUs (AMD EPYC).", "RPBE single point on a slab in our DFT code, with a search for lower electronic states, 2 runs (84 to 94 atoms): 25 to 68 s each on 16 vCPUs (AMD EPYC, Intel Xeon).", "searches for saddles and their ends with a learned potential, and not DFT (94 atoms): 10 s on one shared H100.", "rev-vdW-DF2 force constants of an adsorbate by finite differences in our DFT code, 2 runs (94 atoms): 385 to 1,199 s each on 16 vCPUs (AMD EPYC, Intel Xeon)."]}